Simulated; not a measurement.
{"formula": "CaHfRh", "space_group": "P4/nmm", "property": "Bader charges", "method": {"name": "r²SCAN, with Bader's analysis of the density", "program": "our DFT code", "known_error": "In our tests on over 100 crystals, our DFT code's and VASP's mean charges of an element differed by 0.01 e in the median, and by about 0.3 e at most, in perchlorates, where our DFT code's match a calculation with all the electrons."}, "notes": ["A Bader charge is not an oxidation state: in a salt it's usually smaller, and in an alloy it also counts how the atoms share the space.", "Our own script averages the atoms' charges, and gives any maximum of the density on a bond between two like atoms of a non-metal or metalloid to those atoms.", "Electrons between the atoms, as in an electride, count as an atom's unless the density has a maximum there.", "The values leave out spin–orbit coupling."], "values": {"mean_charges_e": {"Ca": 1.31, "Hf": 1.25, "Rh": -2.57}, "mean_basin_volumes_Å3": {"Ca": 16.9, "Hf": 17.2, "Rh": 39.4}}, "structure": {"origin_choice": 2, "cell": {"a": 4.499, "c": 7.261}, "sites": [["Ca", "2c", 0.25, 0.25, 0.3655], ["Hf", "2a", 0.75, 0.25, 0], ["Rh", "2c", 0.25, 0.25, 0.8097]], "relaxed_in": "r²SCAN", "starting_structure": "a calculated one from the Alexandria database"}, "ground_state": {"method": "r²SCAN", "program": "our DFT code", "energy_above_hull_meV_per_atom": 87, "magnetic_order": "none"}, "run_times": {"this_property": ["Our DFT code, r²SCAN single point with Bader charges (6 atoms, 640 k-points): 25 s on 4 vCPUs (AMD EPYC)."]}}